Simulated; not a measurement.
{"title": "HCl breaking the last Si–N back bond of (*N)SiCl₃, on β-Si₃N₄(0001) with 6.0 Cl and 6.0 NH per nm² (after 2 HCl)", "sort": "cleavage of the last back bond", "process": "chemical etching, by neutral molecules or atoms in a vacuum, with no ions, light or solvent", "equation": "(*N)SiCl₃ + HCl(g) → *NH + SiCl₄(g)", "notation": "A star marks an atom that is bound to the rest of the solid, a dot a dangling bond, and (g) one molecule or atom in the gas.", "surface": "β-Si₃N₄(0001) with 6.0 Cl and 6.0 NH per nm². The surface had already been through (*N)₂(*NH)SiCl + HCl(g) → (*N)₂SiCl₂···*NH₂. Then came (*N)₂SiCl₂ + HCl(g) → (*N)SiCl₃ + *NH. Each earlier step gave the lowest such product that a search found, whatever its barrier.", "molecules": ["HCl, hydrogen chloride"], "series": [{"series": "A molecule breaks one of a surface atom's bonds (the proton's relay: none; the surface: β-Si₃N₄(0001) with 6.0 Cl and 6.0 NH per nm²; the site: 1; the bond: to *N (a back bond); the atom's end groups: Cl₃; the atom's bonds to the solid: 1; the earlier steps: 2 × HCl)", "what_changes": "the etchant", "here": "HCl"}, {"series": "A molecule breaks one of a surface atom's bonds (the etchant: HCl; the surface: β-Si₃N₄(0001) with 6.0 Cl and 6.0 NH per nm²; the site: 1; the bond: to *N (a back bond); the atom's end groups: Cl₃; the atom's bonds to the solid: 1; the earlier steps: 2 × HCl)", "what_changes": "the proton's relay", "here": "none"}, {"series": "A molecule breaks one of a surface atom's bonds (the etchant: HCl; the proton's relay: none; the atom's end groups: Cl₃; the atom's bonds to the solid: 1; the earlier steps: 2 × HCl; the kind of bond: one to the solid)", "what_changes": "the surface and its site", "here": "β-Si₃N₄(0001) with 6.0 Cl and 6.0 NH per nm²; site 1; (*N)SiCl₃; bond to *N (a back bond)"}, {"series": "A molecule breaks one of a surface atom's bonds (the etchant: HCl; the proton's relay: none; the surface: β-Si₃N₄(0001) with 6.0 Cl and 6.0 NH per nm²; the site: 1; the atom's end groups at first: Cl; the kind of bond: one to the solid; the earlier steps' gas: HCl)", "what_changes": "the number of earlier steps on that atom, and where an atom has unlike bonds the one that breaks", "here": "2, (*N)SiCl₃, bond to *N (a back bond)"}, {"series": "A molecule breaks one of a surface atom's bonds (the etchant: HX; the proton's relay: none; the surface: β-Si₃N₄(0001) with 6.0 X and 6.0 NH per nm²; the site: 1; the bond: to *N (a back bond); the atom's end groups: X₃; the atom's bonds to the solid: 1; the earlier steps: 2 × HX)", "what_changes": "the halogen X", "here": "Cl"}], "method": {"slab": "The slab was cut from the bulk crystal, with five atomic planes. Its lowest layers are held at the bulk's places, and their cut bonds are capped with H. Its top was annealed with the learned potential PET-MAD-S 1.6, and r²SCAN+rVV10 then chose among several forms. For this record DFT relaxed all but the 60 held atoms of the slab's 145 (Si₄₅N₆₀H₂₉Cl₁₁), in a periodic cell of 13.16 by 13.16 Å at 120° (1.50 nm²) that is 25 Å high. The cell's sides and the held atoms' places were set beforehand, with our DFT code, another plane-wave PAW code.", "dft": "Plane-wave PAW DFT in VASP 6.6.1, with a cutoff of 500 eV, the Γ point alone, Gaussian smearing of 0.01 eV and a dipole correction. Each gas is one molecule in a box, at the same cutoff. The PAW datasets are VASP's Cl_h, H_GW, N_GW_new and Si, whose projectors are applied in real space on slabs. Structures were converged on r²SCAN+rVV10's own forces, to 0.03 eV/Å unless a doubt says otherwise, by our optimiser, in which a learned potential only chooses the next point. Each energy is then a single point from a fresh start, with its total moment held at a whole number. Where a closed shell on a slab had orbitals that polarise easily, or a narrow gap, a start with opposed moments was tried too, and a triplet if that won, if the gap was narrow or, in r²SCAN+rVV10, if one atom had filled and empty levels close together. A molecule with a small gap was tried at other total moments. Other methods began from r²SCAN+rVV10's moments, and on a slab kept an open shell's total. The lowest state is given, and that search can miss a lower one. The values in HSE06-D3(BJ), rev-vdW-DF2 and RPBE are such single points on r²SCAN+rVV10's structures, and not those methods' own minima or saddles. RPBE has no dispersion term, so can put a state that dispersion binds, as it does a large adsorbed molecule, far too high. Short launches in RPBE start each run, seed its spins, and print the charges of r²SCAN+rVV10's orbitals, which they then hold still. Their energies and forces, of which VASP can warn, aren't used. HSE06's exact exchange is on VASP's coarser grid (PRECFOCK = Fast), which by an estimate puts about 1% of such cases off by 0.02 to 0.05 eV, or over 10% of a small value.", "search": "Paths were searched with the potential PET-MAD (PET-MAD-S 1.6, learned from r²SCAN without spin), with D3(BJ) added. From 1 choice of reacting atoms it relaxed 112 poses with the bonds half made, tried to climb from 16 of them to saddles, and drove the bonds from 10 other starts, and found 22 paths, repeats included. 3 of the lowest paths were then tried in DFT. The record gives one that runs downhill from the gas if there is one, and otherwise the lowest, preferring those without side reactions. Each saddle has a negative curvature in DFT, and was followed down on both sides. A lower path, or another reaction altogether, may exist. Any barrier between the gas and the path's start wasn't searched for in DFT. Beside those counts, a second search from 38 new starts, with another learned potential, offered DFT one further path. The path that is given came from it. The lowest product was also sought by a second search, from new starts. Adsorbed forms were then sought again, by 226 relaxations on PET-MAD, this time also keeping those in which a proton passes to a base. Some began on the nearby NH₂ groups, which was only tried for hydrogen halides. DFT relaxed none of the new forms.", "clusters": "A value “on a cluster” is the slab's in HSE06-D3(BJ), plus the named method's less HSE06-D3(BJ)'s on H7Cl4NSi3, which is cut from each structure around the reacting atoms, with H on its 6 cut bonds. A gas is its own cluster. Those runs are PySCF's, all-electron and scalar-relativistic (X2C), with density fitting and no counterpoise correction. The functionals are in x2c-TZVPPall with added diffuse functions, and the VV10 and rVV10 terms are evaluated on densities that were converged without them. CCSD(T) is on restricted Hartree–Fock orbitals in x2c-TZVPPall, with a frozen core, and without the empty natural orbitals that MP2 and HSE06 hardly fill. MP2 adds those orbitals and the step to x2c-QZVPPall with diffuse functions, without extrapolating. Whatever the cluster leaves out, such as most of a molecule's binding by dispersion, stays the hybrid's. As a test of the cut, the change from r²SCAN+rVV10 to HSE06-D3(BJ) in the barrier differs by 0.04 eV between cluster and slab, or 3% of that value. In six steps of deposition, ωB97M-V's values on a cluster lay a mean 0.07 eV (6%) from its values on the whole slab in our DFT code, mostly binding more, and 0.19 eV (25%) for one adsorption.", "zero_point_terms": "They are harmonic, from the vibrations of 9 atoms at and around the reacting bonds, with all the others held. DFT's are from central differences of 0.03 Å, which soften the turning of an X–H, so that a free H₂'s or HF's reads up to about 200i cm⁻¹. "}, "known_errors": ["Where 17 saddles from the same search were set against experiments, mostly for small molecules on silicon and metals, r²SCAN+rVV10's energy from the gas was off by 0.38 eV on average (70% of their mean size), and too low in 16. Against seven measured activation energies of eliminations from silanes, halodisilanes and germanes in the gas, r²SCAN+rVV10 with zero-point terms was off by 0.18 eV on average (8%), and missed our mark on the changes between like reactions (0.28 eV off, or about 100% of their mean size). On those molecules ωB97M-V (7%) and CCSD(T) (5%) met our marks. The highest step of one atom's removal didn't predict the measured activation energies of eight whole etches of Si and SiO₂, and missed our mark. Three of those, all by halogens or their atoms, had a stage for which no path to a stable product was found, and the other five were off by 0.8 eV on average (about 80%). These checks, and any counts of repeated searches, are from calculations in our DFT code, another code. The quickest 26 of 28 steps that were searched afresh in both codes had the same sort of outcome, though in one a search found only a part of the path. Their r²SCAN+rVV10 barriers and other energies differed by a mean 0.018 eV (under 2%), and by at most 0.05 eV but for two reaction energies (0.13 and 0.28 eV), whose searches probably found different products. The other 2 weren't compared.", "In a random 44 steps with a whole barrier, a harder search from another seed moved that by a mean 0.04 eV (3%), and lowered no highest saddle by over 0.05 eV, but in two it found only a barrier 0.3 or 0.5 eV (5 or 48%) higher. Of eight with a partial or stray path, it lowered one by 1.05 eV (75% of those barriers' mean). Of 11 with no barrier, it gave a saddle in one. ", "Energies are electronic ones, extrapolated to no smearing, with no zero-point, thermal or entropy terms and no spin–orbit coupling. They hold for this slab and coverage, and the slab's size wasn't varied for this case.", "A lower adsorbed form may still lie nearby. ", "A surface that earlier steps prepared may not be in its lowest form. "], "doubts": ["Some of these results are doubtful; see the notes after them."], "reacting_bonds": {"mechanism_searched": "The reacting Si atom gains Cl, and the N atom from which it parts gains H.", "site_and_mechanism": "directly", "bonds_to_form": ["Si85–Cl146", "N94–H147"], "bonds_to_break": ["Cl146–H147", "Si85–N94"]}, "outcome": "One saddle was found on the path.", "values": [{"quantity": "barrier", "definition": "The energy of the saddle less that of the path's start.", "eV": {"r²SCAN+rVV10": 1.3, "CCSD(T) on a cluster": 1.52, "HSE06-D3(BJ)": 1.38, "rev-vdW-DF2": 1.2, "RPBE": 1.7, "ωB97M-V on a cluster": 1.49}, "agreement": "The slab's 3 methods with dispersion span 0.18 eV, or 14% of r²SCAN+rVV10's value.", "zero_point_term_to_add_eV": {"r²SCAN+rVV10": -0.03}}, {"quantity": "saddle's energy from the gas", "definition": "The energy of the saddle less that of the reactants apart. It's negative where the saddle lies below the gas's level.", "eV": {"r²SCAN+rVV10": 1.13, "CCSD(T) on a cluster": 1.35, "HSE06-D3(BJ)": 1.2, "rev-vdW-DF2": 1.04, "RPBE": 1.76, "ωB97M-V on a cluster": 1.32}, "agreement": "The slab's 3 methods with dispersion agree on the sign, and span 0.16 eV, or 14% of r²SCAN+rVV10's value. RPBE, without dispersion, has the same sign as r²SCAN+rVV10.", "zero_point_term_to_add_eV": {"r²SCAN+rVV10": -0.01}}, {"quantity": "reverse barrier", "definition": "The energy of the saddle less that of the path's end.", "eV": {"r²SCAN+rVV10": 2.65, "CCSD(T) on a cluster": 2.73, "HSE06-D3(BJ)": 2.66, "rev-vdW-DF2": 2.44, "RPBE": 3.52, "ωB97M-V on a cluster": 2.72}, "agreement": "The slab's 3 methods with dispersion span 0.22 eV, or 8% of r²SCAN+rVV10's value.", "zero_point_term_to_add_eV": {"r²SCAN+rVV10": -0.16}}, {"quantity": "largest rise", "definition": "Each method's own largest rise from one state to a later one, between the reactants and the products, among the states that it calculated. In r²SCAN+rVV10 it's from the path's start to the saddle.", "eV": {"r²SCAN+rVV10": 1.3, "CCSD(T) on a cluster": 1.52, "HSE06-D3(BJ)": 1.38, "rev-vdW-DF2": 1.2, "RPBE": 1.76, "ωB97M-V on a cluster": 1.49}, "agreement": "The slab's 3 methods with dispersion span 0.18 eV, or 14% of r²SCAN+rVV10's value.", "zero_point_term_to_add_eV": {"r²SCAN+rVV10": -0.03}}, {"quantity": "adsorption energy", "definition": "The energy of the path's start less that of the reactants apart. It's negative where the gas binds, before it reacts. Only places near the reacting sites were searched.", "eV": {"r²SCAN+rVV10": -0.16, "CCSD(T) on a cluster": -0.16, "HSE06-D3(BJ)": -0.19, "rev-vdW-DF2": -0.16, "RPBE": 0.06, "ωB97M-V on a cluster": -0.17}, "agreement": "The slab's 3 methods with dispersion agree on the sign, and span 0.03 eV, or 19% of r²SCAN+rVV10's value. RPBE, without dispersion, has the opposite sign to r²SCAN+rVV10.", "zero_point_term_to_add_eV": {"r²SCAN+rVV10": 0.02}}, {"quantity": "reaction energy", "definition": "The energy of the products apart less that of the reactants apart. It's negative where the step releases energy. The surface after was relaxed from this path's end, and may not be in its lowest form.", "eV": {"r²SCAN+rVV10": -1.07, "CCSD(T) on a cluster": -0.87, "HSE06-D3(BJ)": -0.91, "rev-vdW-DF2": -0.97, "RPBE": -1.97, "ωB97M-V on a cluster": -0.89}, "agreement": "The slab's 3 methods with dispersion agree on the sign, and span 0.16 eV, or 15% of r²SCAN+rVV10's value. RPBE, without dispersion, has the same sign as r²SCAN+rVV10.", "zero_point_term_to_add_eV": {"r²SCAN+rVV10": 0.14}}, {"quantity": "reaction energy before anything leaves", "definition": "The energy of the path's end less that of the reactants apart.", "eV": {"r²SCAN+rVV10": -1.51, "CCSD(T) on a cluster": -1.38, "HSE06-D3(BJ)": -1.46, "rev-vdW-DF2": -1.4, "RPBE": -1.76, "ωB97M-V on a cluster": -1.41}, "agreement": "The slab's 3 methods with dispersion agree on the sign, and span 0.11 eV, or 7% of r²SCAN+rVV10's value. RPBE, without dispersion, has the same sign as r²SCAN+rVV10.", "zero_point_term_to_add_eV": {"r²SCAN+rVV10": 0.14}}, {"quantity": "desorption energy of what leaves", "definition": "The energy of the products apart less that of the path's end. It includes the surface's relaxation afterwards, and no barrier to it was searched for.", "eV": {"r²SCAN+rVV10": 0.44, "CCSD(T) on a cluster": 0.51, "HSE06-D3(BJ)": 0.55, "rev-vdW-DF2": 0.43, "RPBE": -0.21, "ωB97M-V on a cluster": 0.51}, "agreement": "The slab's 3 methods with dispersion agree on the sign, and span 0.12 eV, or 27% of r²SCAN+rVV10's value. RPBE, without dispersion, has the opposite sign to r²SCAN+rVV10.", "zero_point_term_to_add_eV": {"r²SCAN+rVV10": -0.01}}], "rate_constants": {"about": "log₁₀ of rates in s⁻¹ over one saddle at one site, by harmonic transition-state theory. Each takes its method's energies, and r²SCAN+rVV10's quantum vibrations of the atoms that the zero-point terms cover, with those under 50 cm⁻¹ raised to that. The spread is that of the methods with dispersion. It isn't the whole error, since tunnelling, other paths, anharmonic motion and the other atoms' entropy are left out. None is given where a barrier is too low for the theory, or from a molecule that the method binds by under 3kT. They haven't been checked against measurements, and aren't rates of growth or etching.", "tables": [{"of": "From the gas over the saddle. It's for a free site and an ideal gas at 1 Torr, and holds while adsorbed molecules mostly desorb again. None is given where they would mostly fill the site.", "rates": [{"celsius": 25, "log10_per_second": {"r²SCAN+rVV10": -16.6, "CCSD(T) on a cluster": -20.4, "HSE06-D3(BJ)": -17.7, "rev-vdW-DF2": -15.0, "RPBE": -27.2, "ωB97M-V on a cluster": -19.7}, "spread_in_decades": 5.4}, {"celsius": 250, "log10_per_second": {"r²SCAN+rVV10": -8.5, "CCSD(T) on a cluster": -10.7, "HSE06-D3(BJ)": -9.1, "rev-vdW-DF2": -7.6, "RPBE": -14.6, "ωB97M-V on a cluster": -10.3}, "spread_in_decades": 3.1}, {"celsius": 600, "log10_per_second": {"r²SCAN+rVV10": -4.1, "CCSD(T) on a cluster": -5.4, "HSE06-D3(BJ)": -4.5, "rev-vdW-DF2": -3.6, "RPBE": -7.7, "ωB97M-V on a cluster": -5.2}, "spread_in_decades": 1.8}]}, {"of": "From the path's start over the saddle. The molecule can desorb instead, so this doesn't rank gases by how readily they react.", "rates": [{"celsius": 25, "log10_per_second": {"r²SCAN+rVV10": -10.2, "CCSD(T) on a cluster": -14.0, "HSE06-D3(BJ)": -11.7, "rev-vdW-DF2": -8.6, "RPBE": null, "ωB97M-V on a cluster": -13.4}, "spread_in_decades": 5.4}, {"celsius": 250, "log10_per_second": {"r²SCAN+rVV10": -1.3, "CCSD(T) on a cluster": -3.4, "HSE06-D3(BJ)": -2.1, "rev-vdW-DF2": -0.3, "RPBE": null, "ωB97M-V on a cluster": -3.1}, "spread_in_decades": 3.1}]}, {"of": "Backwards from the path's end over the saddle. The molecule can desorb instead, so this doesn't rank gases by how readily they react.", "rates": [{"celsius": 25, "log10_per_second": {"r²SCAN+rVV10": -30.8, "CCSD(T) on a cluster": -32.3, "HSE06-D3(BJ)": -31.0, "rev-vdW-DF2": -27.4, "RPBE": null, "ωB97M-V on a cluster": -32.1}, "spread_in_decades": 4.9}, {"celsius": 250, "log10_per_second": {"r²SCAN+rVV10": -12.7, "CCSD(T) on a cluster": -13.6, "HSE06-D3(BJ)": -12.9, "rev-vdW-DF2": -10.8, "RPBE": null, "ωB97M-V on a cluster": -13.5}, "spread_in_decades": 2.8}, {"celsius": 600, "log10_per_second": {"r²SCAN+rVV10": -3.1, "CCSD(T) on a cluster": -3.6, "HSE06-D3(BJ)": -3.2, "rev-vdW-DF2": -1.9, "RPBE": null, "ωB97M-V on a cluster": -3.5}, "spread_in_decades": 1.7}]}]}, "notes": ["A separate search over sites and conformers found no product of this equation alone that lies more than 0.05 eV below this path's."], "states": {"about": "All of these are r²SCAN+rVV10's, unless a key names another method. An atom's number is its place in the cell, and a bonded neighbour is any atom within about 1.3 times the sum of the covalent radii, which at a saddle can be a mere contact. Energies count from the surface before the step, with any arriving gas far away. An imaginary wavenumber is from DFT's curvature along a direction that the optimiser's model gave, so its size is roughly a lower limit. Stiff vibrations are the harmonic ones above 1300 cm⁻¹, of the atoms around the reacting bonds alone. A slab's gap and edges are those of the whole thin slab at its k-points, surface states and underside included, so they aren't the material's own. Where a molecule has no bound empty level, its LUMO is a state of its box. The dipole is the whole cell's, and is positive where its positive end is on top. Bader's charges are from VASP's smooth valence density, in basins that critic2 found, and in tests lay up to 0.23 e from those of our DFT code (about 6% of Si's, and 10% of H's). ", "in_order": [{"state": "the surface before the step", "is": "a minimum", "lengths_Å": {"Si85–N94": 1.75}, "bonded_neighbours_Å": {"Si85": "N94 1.75, Cl133 2.04, Cl142 2.04, Cl144 2.07", "N94": "Si85 1.75, Si91 1.77, Si88 1.79"}, "bader_charges_e": {"Si85": 2.93, "N94": -2.27}, "gap_eV": {"r²SCAN+rVV10": 4.62, "HSE06-D3(BJ)": 5.02}, "band_edges_from_the_vacuum_eV": {"r²SCAN+rVV10": {"highest_filled": -6.51, "lowest_empty": -1.89}, "HSE06-D3(BJ)": {"highest_filled": -7.13, "lowest_empty": -2.11}}, "dipole_e_Å": -1.13}, {"state": "the arriving gas", "is": "a molecule of HCl", "lengths_Å": {"Cl146–H147": 1.28}, "stiff_vibrations_per_cm": [2979], "bonded_neighbours_Å": {"Cl146": "H147 1.28", "H147": "Cl146 1.28"}, "bader_charges_e": {"Cl146": -0.3, "H147": 0.3}, "homo_lumo_gap_eV": {"r²SCAN+rVV10": 7.79, "HSE06-D3(BJ)": 8.3}}, {"state": "the path's start", "is": "a minimum", "energy_eV": -0.16, "lengths_Å": {"Si85–Cl146": 4.75, "N94–H147": 5.04, "Cl146–H147": 1.28, "Si85–N94": 1.74}, "stiff_vibrations_per_cm": [2893], "bonded_neighbours_Å": {"Si85": "N94 1.74, Cl133 2.04, Cl144 2.05, Cl142 2.06", "N94": "Si85 1.74, Si91 1.78, Si88 1.78", "Cl146": "H147 1.28", "H147": "Cl146 1.28"}, "bader_charges_e": {"Si85": 2.93, "N94": -2.27, "Cl146": -0.32, "H147": 0.31, "sum over the atoms from the gas": -0.01}, "gap_eV": {"r²SCAN+rVV10": 4.62, "HSE06-D3(BJ)": 5.03}, "dipole_e_Å": -1.24}, {"state": "the saddle", "is": "a saddle", "energy_eV": 1.13, "lengths_Å": {"Si85–Cl146": 3.13, "N94–H147": 1.45, "Cl146–H147": 1.49, "Si85–N94": 1.84}, "angles_deg": {"H147–Cl146–Si85": 42, "N94–Si85–Cl146": 66, "Cl146–H147–N94": 165, "Si85–N94–H147": 85}, "imaginary_wavenumber_per_cm": 649, "bonded_neighbours_Å": {"Si85": "N94 1.84, Cl133 2.04, Cl144 2.04, Cl142 2.04", "N94": "Si85 1.84, Si88 1.86, Si91 1.87", "Cl146": "H147 1.49", "H147": "Cl146 1.49"}, "bader_charges_e": {"Si85": 2.9, "N94": -2.12, "Cl146": -0.55, "H147": 0.41}, "gap_eV": {"r²SCAN+rVV10": 4.37, "HSE06-D3(BJ)": 5.03}, "dipole_e_Å": -1.19}, {"state": "the path's end", "is": "a minimum", "energy_eV": -1.51, "lengths_Å": {"Si85–Cl146": 2.04, "N94–H147": 1.01, "Cl146–H147": 2.61, "Si85–N94": 4.66}, "stiff_vibrations_per_cm": [3536], "bonded_neighbours_Å": {"Si85": "Cl133 2.01, Cl144 2.02, Cl142 2.02, Cl146 2.04", "N94": "H147 1.01, Si91 1.70, Si88 1.70", "Cl146": "Si85 2.04", "H147": "N94 1.01"}, "bader_charges_e": {"Si85": 2.9, "N94": -2.0, "Cl146": -0.74, "H147": 0.47}, "gap_eV": {"r²SCAN+rVV10": 4.44, "HSE06-D3(BJ)": 5.01}, "dipole_e_Å": -0.8}, {"state": "the surface after the step", "is": "a minimum", "lengths_Å": {"N94–H147": 1.01}, "stiff_vibrations_per_cm": [3556], "bonded_neighbours_Å": {"N94": "H147 1.01, Si91 1.70, Si88 1.70", "H147": "N94 1.01"}, "bader_charges_e": {"N94": -1.98, "H147": 0.45}, "gap_eV": {"r²SCAN+rVV10": 4.63, "HSE06-D3(BJ)": 5.0}, "band_edges_from_the_vacuum_eV": {"r²SCAN+rVV10": {"highest_filled": -6.28, "lowest_empty": -1.65}, "HSE06-D3(BJ)": {"highest_filled": -6.9, "lowest_empty": -1.9}}, "dipole_e_Å": -0.94}, {"state": "the leaving gas", "is": "a molecule of SiCl₄", "lengths_Å": {"Si85–Cl146": 2.02}, "bonded_neighbours_Å": {"Si85": "Cl133 2.02, Cl146 2.02, Cl142 2.02, Cl144 2.02", "Cl146": "Si85 2.02"}, "bader_charges_e": {"Si85": 2.9, "Cl146": -0.73}, "homo_lumo_gap_eV": {"r²SCAN+rVV10": 7.12, "HSE06-D3(BJ)": 7.91}}]}, "structures": {"about": "Positions in Å of the reacting groups and the atoms that hold them, with the vacuum along +z. The minima and saddles are r²SCAN+rVV10's. The slab is periodic in its plane, so two bonded atoms may be printed a cell apart.", "the path's start": "Si85 2.17 3.44 15.39; Si88 3.98 4.01 13.10; Si91 1.18 5.18 13.10; N94 2.31 3.97 13.74; Cl133 2.48 4.86 16.82; Cl142 3.50 1.92 15.81; Cl144 0.44 2.50 15.97; Cl146 1.81 -0.76 17.58; H147 1.36 0.33 17.08", "the saddle": "Si85 2.36 4.15 15.82; Si88 4.01 4.04 13.14; Si91 1.16 5.21 13.13; N94 2.35 4.04 13.98; Cl133 2.68 6.05 16.47; Cl142 3.74 2.99 16.77; Cl144 0.64 3.47 16.67; Cl146 1.99 1.25 14.72; H147 2.08 2.63 14.18", "the path's end": "Si85 1.54 1.99 17.43; Si88 3.95 4.01 13.04; Si91 1.16 5.15 13.01; N94 2.26 3.88 13.23; Cl133 2.57 3.71 17.61; Cl142 2.16 0.65 18.81; Cl144 -0.44 2.34 17.64; Cl146 1.88 1.20 15.58; H147 1.94 3.12 13.81"}, "notes_on_the_results": {"doubts": ["The layer is crowded, with a Cl of the reacting atom 3.24 Å from another atom's, and the energies include that strain or its relief.", "The crystal's own narrow channels run straight through the slab, to its held back. Its lowest empty level lies at its back."]}, "run_times": ["search for the lowest product with the learned potential PET-MAD and D3(BJ), 4 runs (143 to 147 atoms): 307 to 847 s each on 16 vCPUs (AMD EPYC, Intel Xeon).", "relaxations with the learned potential PET-MAD and D3(BJ) (145 atoms): 517 s on 8 vCPUs (AMD EPYC).", "search for the step's paths with the learned potential PET-MAD and D3(BJ) (147 atoms): 1,810 s on 16 vCPUs (AMD EPYC).", "starts for a second search with the learned potential PET-MAD and D3(BJ) (147 atoms): 502 s on 8 vCPUs (AMD EPYC).", "searches for saddles and their ends with a learned potential, and not DFT (147 atoms): 18 s on one shared H100.", "single points on a second search's paths with the learned potential PET-MAD and D3(BJ) (147 atoms): 89 s on 4 vCPUs (AMD EPYC).", "first guesses at the step's saddles with the learned potential PET-MAD and D3(BJ) (147 atoms): 362 s on 16 vCPUs (AMD EPYC).", "relaxations with a learned potential, and not DFT (142 atoms): 13 s on one shared H100.", "checks of the proposed structures with the learned potential PET-MAD and D3(BJ) (147 atoms): 40 s on 8 vCPUs (Intel Xeon).", "search for adsorbed complexes with the learned potential PET-MAD and D3(BJ), 2 runs (147 atoms): 417 to 512 s each on 16 vCPUs (AMD EPYC, Intel Xeon).", "single points of a molecule or a capped cluster in HSE06-D3(BJ), ωB97M-V, r²SCAN+rVV10, in a triple-zeta basis, in PySCF, 7 runs (2 to 15 atoms): 6 to 135 s each on 8 vCPUs (AMD EPYC).", "CCSD(T) of a molecule or a capped cluster in a triple-zeta basis, with MP2 in a quadruple-zeta one, in PySCF, 4 runs (13 to 15 atoms): 160 to 533 s each on 16 vCPUs (AMD EPYC, Intel Xeon).", "CCSD(T) of a molecule or a capped cluster in a triple-zeta basis, with MP2 in a quadruple-zeta one, in PySCF, 3 runs (2 to 10 atoms): 8 to 44 s each on 8 vCPUs (AMD EPYC, Intel Xeon)."]}